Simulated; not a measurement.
{"series": "Capture at the (+4/+3) level of defects on a site of Zn in wurtzite ZnO", "what_changes": "the atom that is put in", "about": "These values are gathered from the members' own records, and the series may have further members that aren't given here. A pair of members is compared in the methods that have both. The methods disagree on it if two put it in opposite orders, each by more than any stated margin, and it's otherwise too close to tell if one is within that margin. Signs are counted likewise. A percentage is null where the mean size is within the margin. Agreement between methods doesn't show that they're right.", "quantities": [{"quantity": "the level above the valence band, in eV", "methods_and_checks": ["DFT, in supercells of 120 to 224 sites, with the screened hybrid HSE06, r²SCAN with 1/ε∞ of exact exchange (DD-r²SCAN), the middle-range hybrid HISS and plain r²SCAN. Each has its own band edges and its own curves, along the line between the two charges' minima. A small v is a vacancy. HSE06's levels passed their lab check, missing 55 measured ones, mostly in Si, Ge and GaN, by 0.13 eV on average (10% of the gap), while HISS's and r²SCAN's failed it. HSE06's differences within a host missed by 0.14 eV, nearly their own mean size, its only three in oxides were about 0.4 eV too shallow, and no gate oxide or silicon nitride was checked."], "members": [{"member": "Mo_Zn", "note": "Its own record has further notes. It's outside the gap in r²SCAN.", "HSE06": 0.43, "DD-r²SCAN": 0.7, "HISS": 0.61, "r²SCAN": -0.26}, {"member": "Re_Zn", "note": "Its own record has further notes. It's outside the gap in r²SCAN.", "HSE06": 0.09, "DD-r²SCAN": 0.34, "HISS": 0.3, "r²SCAN": -0.58}], "agreement": {"margin": 0.03, "all methods": {"on_each_member's_sign": {"agree": 0, "disagree": 2}, "on_each_pair's_order": {"agree": 1, "disagree": 0}}, "DD-r²SCAN against HSE06": {"on_each_member's_sign": {"agree": 2, "disagree": 0}, "on_each_pair's_order": {"agree": 1, "disagree": 0}, "mean_difference": 0.26, "mean_absolute_difference_as_percent_of_the_mean_size": 100.0, "mean_absolute_difference_in_changes_between_members_as_percent_of_their_mean_size": 5.9}, "HISS against HSE06": {"on_each_member's_sign": {"agree": 2, "disagree": 0}, "on_each_pair's_order": {"agree": 1, "disagree": 0}, "mean_difference": 0.195, "mean_absolute_difference_as_percent_of_the_mean_size": 75.0, "mean_absolute_difference_in_changes_between_members_as_percent_of_their_mean_size": 8.8}, "r²SCAN against HSE06": {"on_each_member's_sign": {"agree": 0, "disagree": 2}, "on_each_pair's_order": {"agree": 1, "disagree": 0}, "mean_difference": -0.68, "mean_absolute_difference_as_percent_of_the_mean_size": 261.5, "mean_absolute_difference_in_changes_between_members_as_percent_of_their_mean_size": 5.9}}}, {"quantity": "the mean of the two charges' relaxation energies, in eV", "methods_and_checks": ["DFT, in supercells of 120 to 224 sites, with the screened hybrid HSE06, r²SCAN with 1/ε∞ of exact exchange (DD-r²SCAN), the middle-range hybrid HISS and plain r²SCAN. Each has its own band edges and its own curves, along the line between the two charges' minima. A small v is a vacancy. These missed their lab check: 20 in HSE06, mostly in GaN, were too large by 0.17 eV on average (53% of their mean), as an offset and not a factor, though changes within a host were good to 28%."], "members": [{"member": "Mo_Zn", "note": "Its own record has further notes.", "HSE06": 1.1, "DD-r²SCAN": 1.15, "HISS": 1.23, "r²SCAN": 0.88}, {"member": "Re_Zn", "note": "Its own record has further notes. r²SCAN's rests on an extended curve.", "HSE06": 0.99, "DD-r²SCAN": 1.03, "HISS": 1.11, "r²SCAN": 0.8}], "agreement": {"margin": 0.03, "all methods": {"on_each_member's_sign": {"agree": 2, "disagree": 0}, "on_each_pair's_order": {"agree": 1, "disagree": 0}}, "DD-r²SCAN against HSE06": {"on_each_member's_sign": {"agree": 2, "disagree": 0}, "on_each_pair's_order": {"agree": 1, "disagree": 0}, "mean_difference": 0.045, "mean_absolute_difference_as_percent_of_the_mean_size": 4.3, "mean_absolute_difference_in_changes_between_members_as_percent_of_their_mean_size": 9.1}, "HISS against HSE06": {"on_each_member's_sign": {"agree": 2, "disagree": 0}, "on_each_pair's_order": {"agree": 1, "disagree": 0}, "mean_difference": 0.125, "mean_absolute_difference_as_percent_of_the_mean_size": 12.0, "mean_absolute_difference_in_changes_between_members_as_percent_of_their_mean_size": 9.1}, "r²SCAN against HSE06": {"on_each_member's_sign": {"agree": 2, "disagree": 0}, "on_each_pair's_order": {"agree": 1, "disagree": 0}, "mean_difference": -0.205, "mean_absolute_difference_as_percent_of_the_mean_size": 19.6, "mean_absolute_difference_in_changes_between_members_as_percent_of_their_mean_size": 27.3}}}, {"quantity": "the classical barrier to capturing an electron, in eV, where the level is in the gap and the curves give one under 2.5", "methods_and_checks": ["DFT, in supercells of 120 to 224 sites, with the screened hybrid HSE06, r²SCAN with 1/ε∞ of exact exchange (DD-r²SCAN), the middle-range hybrid HISS and plain r²SCAN. Each has its own band edges and its own curves, along the line between the two charges' minima. A small v is a vacancy. These missed their lab check: half of 16 in HSE06 were 0.12 to 2.3 eV where the measured activation energy is under 0.09, so a high one doesn't show that the real capture is slow."], "members": [{"member": "Mo_Zn", "note": "Its own record has further notes. HSE06's, DD-r²SCAN's and HISS's rest on an extended curve."}, {"member": "Re_Zn", "note": "Its own record has further notes. HSE06's, DD-r²SCAN's and HISS's rest on an extended curve."}]}, {"quantity": "the classical barrier to capturing a hole, in eV, where the level is in the gap and the curves give one under 2.5", "methods_and_checks": ["DFT, in supercells of 120 to 224 sites, with the screened hybrid HSE06, r²SCAN with 1/ε∞ of exact exchange (DD-r²SCAN), the middle-range hybrid HISS and plain r²SCAN. Each has its own band edges and its own curves, along the line between the two charges' minima. A small v is a vacancy. These missed their lab check: half of 16 in HSE06 were 0.12 to 2.3 eV where the measured activation energy is under 0.09, so a high one doesn't show that the real capture is slow."], "members": [{"member": "Mo_Zn", "note": "Its own record has further notes.", "DD-r²SCAN": 0.04, "HISS": 0.08}, {"member": "Re_Zn", "note": "Its own record has further notes."}]}]}